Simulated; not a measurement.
{"formula": "Lu2MoO6", "space_group": "I-42m", "property": "large polarons", "method": {"name": "r²SCAN, by Fröhlich's model and Feynman's solution of it, from the band masses, the Born charges and the vibrations at Γ", "program": "dft", "known_error": "In our tests on six simple semiconductors and halides, the electrons' coupling lay within 20% of the value that follows from measurements in five (listed by Devreese, arXiv:cond-mat/0004497) and was half of it in CuCl (whose measured phonon we took from memory), and holes, edges of d or f bands and compounds of Pb, Bi or Po weren't tested."}, "notes": ["r²SCAN puts lutetium's filled 4f level too high, which may make the holes too heavy. In our tests on 66 wide-gap oxides of Lu, their conductivity mass in r²SCAN was typically 1.5 times that on HSE06's bands, and in 20 it was over twice that.", "Masses are in electron masses, at the polar phonons' energy from each band edge, and α is the Fröhlich coupling. The model leaves out short-range forces, which can trap a carrier whatever its α.", "Here k is in the reciprocal vectors of the cell that is given.", "The remaining notes are on the crystal's structure and ground state.", "In a wide-gap oxide of Ti, V, Nb, Ta, Mo or W, the gap in r²SCAN is typically 0 to 15% below the measured edge of absorption, by our tests."], "structure": {"cell": {"a": 4.007, "c": 15.108}, "sites": [["Lu", "4e", 0, 0, 0.3144], ["Mo", "2a", 0, 0, 0], ["O", "4d", 0, 0.5, 0.25], ["O", "8i", 0.2458, 0.2458, 0.0718]], "relaxed_in": "r²SCAN", "starting_structure": "a calculated one from the Alexandria database"}, "values": {"electron_frohlich_coupling": 5.45, "electron_polaron_binding_meV": 337, "electron_polaron_mass_m_e": null, "hole_frohlich_coupling": 4.85, "hole_polaron_binding_meV": 296, "hole_polaron_mass_m_e": null, "mean_longitudinal_polar_phonon_meV": 56}, "ground_state": {"method": "r²SCAN", "program": "dft", "energy_above_hull_meV_per_atom": 63, "magnetic_order": "none"}, "notes_on_the_results": {"notes": ["ε∞ is 4.00 and ε₀ is 11.7, and 1/ε∞ − 1/ε₀, as a mean over directions, is 0.163. The longitudinal polar modes that screen most lie between 17 and 119 meV. One mean stands for them only roughly.", "Electrons, at the zone-boundary point k = (0.5, 0, 0.5): the conductivity mass is 2.9, and α uses ⟨√m⟩² = 4.3. Summed over the polar modes, α is 5.45, and with a mean phonon of 57 meV the length √(ħ/2mω) is 3.9 Å. The polaron is bound by 337 meV, and its mass is 92. With the band's anisotropy, the coupling is taken to add to the polaron's mass as α = 8.02 would in a round band. By direction and band, the masses run from about 1.5 to 140 or more, so one mass stands for them only roughly. The polaron's mass counts as no value, since at so strong a coupling it rises steeply with any error in α, and the carrier may trap itself.", "Holes, at a point near k = (0.26, 0.26, 1): the conductivity mass is 2.3, and α uses ⟨√m⟩² = 3.4. Summed over the polar modes, α is 4.85, and with a mean phonon of 57 meV the length √(ħ/2mω) is 4.5 Å. The polaron is bound by 296 meV, and its mass is 48. With the band's anisotropy, the coupling is taken to add to the polaron's mass as α = 7.47 would in a round band. By direction and band, the masses run from about 0.96 to 38 or more, so one mass stands for them only roughly. The polaron's mass counts as no value, since at so strong a coupling it rises steeply with any error in α, and the carrier may trap itself. Another valley at the zone-boundary point k = (0.5, 0.5, 0.5), 0.09 eV further from the gap, is left out.", "The remaining notes are on the crystal's structure and ground state.", "The crystal lies 63 meV per atom above another structure of this formula, one from the Materials Project in space group C2/c."]}, "run_times": {"this_property": ["r²SCAN DFPT Γ-point phonons, permittivity and Born charges with their ground state (9 atoms, 64 k-points, further k-points of its own for the field's response): 47 s on 4 vCPUs (AMD EPYC).", "r²SCAN single point with band energies, 5 runs (9 atoms, 64 k-points): from 6 s (bands at 3 k-points) to 17 s (bands at 105 k-points) on 4 vCPUs (AMD EPYC), summing to 52 s.", "Together these used 6.6 vCPU-minutes."]}}